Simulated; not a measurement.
{"formula": "Li2Ni(PO4)F", "space_group": "Pnma", "property": "orbital make-up of the electronic states", "method": {"name": "r²SCAN+U (U = 2.4 eV on Ni), with Löwdin's projections of the states", "program": "our DFT code", "known_error": "In our tests on eleven compounds of Cr to Ni, VASP's U, which acts on other orbitals than our DFT code's, gave the d states 1 to 9 points more of the valence edge, in one made the lowest empty state another band's, and moved the d states' centre up by up to 0.4 eV and the anion's p down by up to 0.6 in the five where those were compared, while another choice of orbitals often changes a share by 10 to 60% of itself."}, "notes": ["Our DFT code projects the states on free atoms' orbitals, made orthogonal by Löwdin's method, and our own script averages over energy, so counts and shares are approximate.", "A shell's centre is the mean energy of the middle 80% of its filled states, over all its element's atoms, and its marks are the means around their 10% and 90% points. Its count includes its share of the bonds, so a formally empty shell has one too.", "What a shell has below the lowest energy that is counted, as in the 2s bands of N, O and F, is left out, so its count can be short.", "Energies are from the valence-band top, and states are counted down to −12 eV. A shell may have gaps between its marks, so its centre is a mean and needn't be a level. Weight in a distant band can pull a mark far out, and the centre too.", "The U lowers the filled states of the shell that it acts on and raises the empty ones, so these figures depend on its size.", "The shares of the highest filled and the lowest empty state are means over any states that are degenerate with them. Those within 0.3 eV can differ, since a flatter band nearby can outweigh that state.", "The rest of the states lies in shells that aren't named, such as most elements' outer s, or in no orbital, as between the atoms. Most metals' empty p shells aren't projected on, so their neighbours' counts and shares take in part of that weight.", "The remaining notes are on the crystal's structure and ground state.", "In our tests on oxides of divalent Mn or Ni, the gap in r²SCAN with a U was mostly too narrow, by up to 1.8 eV.", "r²SCAN+U can choose the wrong magnetic order, or give one to a crystal that really has none."], "caution": "The crystal's structure or ground state is in some doubt; see the notes after the results.", "structure": {"cell": {"a": 10.437, "b": 6.281, "c": 10.816}, "sites": [["Li", "4c", 0.0266, 0.25, 0.2273], ["Li", "4c", 0.2717, 0.25, 0.9185], ["Li", "8d", 0.2384, 0.0051, 0.1675], ["Ni", "4a", 0, 0, 0], ["Ni", "4b", 0, 0, 0.5], ["P", "4c", 0.0219, 0.25, 0.7561], ["P", "4c", 0.2435, 0.25, 0.4216], ["O", "4c", 0.1693, 0.25, 0.7573], ["O", "4c", 0.2159, 0.25, 0.2829], ["O", "4c", 0.3898, 0.25, 0.4441], ["O", "4c", 0.4723, 0.25, 0.8791], ["O", "8d", 0.0357, 0.5523, 0.1804], ["O", "8d", 0.1902, 0.0491, 0.4862], ["F", "4c", 0.128, 0.25, 0.0252], ["F", "4c", 0.4521, 0.25, 0.1173]], "relaxed_in": "r²SCAN+U (U = 2.4 eV on Ni)", "starting_structure": "a calculated one from the Materials Project"}, "values": {"filled_shells": {"Ni 3d": {"electrons_per_atom": 8.2, "centre_eV": -2.41, "lower_mark_eV": -5.3, "upper_mark_eV": -0.9}, "P 3p": {"electrons_per_atom": 1.1, "centre_eV": -5.48, "lower_mark_eV": -6.5, "upper_mark_eV": -3.0}, "O 2p": {"electrons_per_atom": 5.1, "centre_eV": -3.23, "lower_mark_eV": -6.6, "upper_mark_eV": -0.8}, "F 2p": {"electrons_per_atom": 5.8, "centre_eV": -3.69, "lower_mark_eV": -5.4, "upper_mark_eV": -1.9}}, "shares_within_0.3_eV_of_the_valence_band_top_percent": {"O 2p": 69, "Ni 3d": 27, "F 2p": 1, "P 3p": 1, "the rest": 3}, "shares_within_0.3_eV_of_the_conduction_band_bottom_percent": {"Ni 3d": 88, "F 2p": 6, "O 2p": 3, "the rest": 3}, "shares_of_the_highest_filled_state_percent": {"O 2p": 72, "Ni 3d": 25, "P 3p": 1, "the rest": 2}, "shares_of_the_lowest_empty_state_percent": {"Ni 3d": 89, "F 2p": 5, "O 2p": 1, "P 3p": 1, "the rest": 5}}, "ground_state": {"method": "r²SCAN+U", "program": "our DFT code", "energy_above_hull_meV_per_atom": 0, "magnetic_order": "ferrimagnetic"}, "notes_on_the_results": {"notes": ["The remaining notes are on the crystal's structure and ground state.", "Learned potentials relaxed some other structures of this formula and put them higher, and DFT didn't calculate them, so one may still be lower.", "Its opposed Ni moments are equal, as in an antiferromagnet, and it counts as ferrimagnetic only because no symmetry relates their sites."]}, "run_times": {"this_property": ["Our DFT code, r²SCAN+U single point with density of states (72 atoms, 36 k-points, 270-point k-mesh for the density of states, spin-polarised): 8.6 min on 16 vCPUs (Intel Xeon)."]}}